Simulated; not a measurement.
{"formula": "TiTe2", "space_group": "P-3m1", "property": "relaxed structure and ground state", "method": {"name": "LDA", "program": "dft", "in_general": "The crystal is relaxed with density functional theory in a plane-wave PAW code, using LDA, the local density approximation, with spin. DFT starts from a learned potential's guess (PET-MAD or PET-OMat) where that lies near the starting structure, and from the starting structure too where the guess goes far. A few collinear magnetic orders are tried wherever a moment survives, and the relaxation keeps the starting symmetry unless such an order lowers it. All this is at 0 K, for perfectly ordered crystals, without zero-point energy, spin–orbit coupling, a Hubbard U or long-range dispersion forces.", "caveats": ["Its PAW files were made for PBE, and in tests two programs' LDA formation energies typically differed by 0.01 eV per atom, and by 0.02 in oxides."]}, "values": {"volume_Å3_per_atom": 24.58, "density_g_per_cm3": 6.82, "formation_energy_eV_per_atom": -0.722, "band_gap_eV": 0.0, "magnetic_order": "none"}, "structure": {"cell": {"a": 3.666, "c": 6.335}, "sites": [["Ti", "1a", 0, 0, 0], ["Te", "2d", "1/3", "2/3", 0.2693]], "relaxed_in": "LDA", "starting_structure": "a measured one from the Crystallography Open Database", "before_relaxation": {"space_group": "P-3m1", "cell": {"a": 3.777, "c": 6.498}, "sites": [["Ti", "1a", 0, 0, 0], ["Te", "2d", "1/3", "2/3", 0.2628]]}}, "measured": ["Measured at an unlisted temperature: a = 3.777 Å and c = 6.498 Å (Arnaud and Chevreton, Journal of Solid State Chemistry, 1981; COD 1008063). The relaxed volume is 8.2% smaller. In the measured cell, the relaxed fractional coordinates put every atom within 0.05 Å of its measured place."], "notes_on_the_results": {"notes": ["Relaxed TiTe₂: space group P-3m1, 3 atoms in the primitive cell, 24.58 Å³ per atom, 6.82 g/cm³", "Neighbours: Ti has 6 Te at 2.72 Å [TiTe₆ octahedron, angles 85 to 95°]. Te has 3 Ti at 2.72 Å. The shortest Ti–Ti distance is 3.67 Å.", "The strongest bonds, judged by their lengths, form layers, and the shortest contact between those is Te–Te at 3.61 Å.", "Formation energy: −0.722 eV per atom, from ω-Ti (space group P6/mmm; LDA puts this form 24 meV per atom lower than hcp Ti) and trigonal Te (space group P3_121).", "Magnetism: no moments. No lower state came from starting with parallel or opposed spins.", "Band gap (LDA): none, so it is a metal. The density of states at the Fermi level, averaged over about 0.1 eV, is 0.50 per eV per atom."]}, "run_times": {"this_calculation": ["LDA single point, 9 runs: from 4 s (3 atoms, 450 k-points, spin-polarised, light settings) to 16 s (6 atoms, 288 k-points, spin-polarised, light settings) on 4 vCPUs, summing to 71 s.", "LDA relaxation (3 atoms, 576 k-points, 7 steps): 13 s on 4 vCPUs (AMD EPYC).", "LDA relaxation (3 atoms, 3,564 k-points, 5 steps): 11 s on 16 vCPUs (Intel Xeon).", "LDA single point with band energies (3 atoms, 648 k-points, bands at 375 k-points): 14 s on 4 vCPUs (Intel Xeon).", "Together these used 9.5 vCPU-minutes."]}}